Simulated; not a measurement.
{"formula": "Mo2O3", "space_group": "R-3c", "property": "band gap and magnetic moments under pressure", "method": {"name": "r²SCAN+U (U = 2.7 eV on Mo), from cells of slightly less and more volume with the shape and atoms relaxed, at 0 K", "program": "dft", "known_error": "In our tests of r²SCAN on nine mostly stiff crystals without moments, the gap's dE/d ln V was on average 1.0 eV from the measured one and its dE/dP 7 meV per GPa, though a soft crystal's error per GPa can be many times that, and those tests say nothing of a magnet's slopes."}, "notes": ["The remaining notes are on the crystal's structure and ground state.", "The gap in r²SCAN+U may be too narrow, but a U on Mo or W can also open a gap in a crystal that is really a metal.", "r²SCAN+U can choose the wrong magnetic order, or give one to a crystal that really has none."], "caution": "Some of these results are doubtful; see the notes after them.", "values": {"gap_slope_with_pressure_meV_per_GPa": -14.4, "gap_slope_with_log_volume_eV": 2.81, "least_direct_gap_slope_with_log_volume_eV": null, "log_moment_slope_with_log_volume": 0.57, "hydrostatic_bulk_modulus_GPa": 195}, "structure": {"cell": {"a": 5.293, "c": 14.885}, "sites": [["Mo", "12c", 0, 0, 0.1546], ["O", "18e", 0.3099, 0, 0.25]], "relaxed_in": "r²SCAN+U (U = 2.7 eV on Mo)", "starting_structure": "a calculated one from the Open Quantum Materials Database"}, "ground_state": {"method": "r²SCAN+U", "program": "dft", "energy_above_hull_meV_per_atom": 0, "band_gap_eV": 3.4, "magnetic_order": "antiferromagnetic"}, "notes_on_the_results": {"notes": ["With 2% less and more volume (steps of 0.02 in ln V), and the shape and atoms relaxed, in the same magnetic order, the pressure changes by +4.03 and −3.77 GPa, which is a bulk modulus of 195 GPa. Each 1% of volume changes a by 0.42% and c by 0.15%.", "The r²SCAN+U gap changes by −60 meV when squeezed and by +52 meV when stretched, so dE/d ln V is 2.81 eV and dE/dP is −14.4 meV per GPa.", "The least direct gap changes by −51 meV when squeezed and by +43 meV when stretched. Those make no single slope. The squeezed side alone gives a dE/d ln V of 2.57 eV and the stretched side 2.13, and neither counts as a result.", "The integral of the spin density's size, which is 1.11 μB per atom, changes by −1.19% when squeezed and by +1.09% when stretched, so d ln m/d ln V is 0.57.", "The remaining notes are on the crystal's structure and ground state.", "The crystal's relaxation moved far from the starting structure.", "The lowest calculated mixture of competing phases rests on the fitted energy of Mo, with which that metal's compounds are usually off by 0.1 eV for each of its atoms, and seldom by over 0.3. Alloys and other metal-rich compounds of Mo are left out in r²SCAN+U, and one of them might lower the mixture.", "A U works against bonds between atoms of Mo or W, and favours moments in their place: in our tests with r²SCAN, it removed the pairs of MoO₂'s measured structure, and took the real La₂Mo₂O₇ from 9 to 67 meV per atom above the hull. Here such atoms have moments and lie near enough to bond, so those moments, the structure and any gap may be false, and the crystal may seem more stable than it is."]}, "run_times": {"this_property": ["r²SCAN+U relaxation in a fixed cell, 7 runs (10 atoms, 7×7×7 k-mesh, spin-polarised): from 9 s (2 steps) to 17 s (3 steps) on 16 vCPUs (AMD EPYC), summing to 86 s.", "r²SCAN+U single point with band energies (10 atoms, 7×7×7 k-mesh, bands at 43 k-points, spin-polarised): 25 s on 4 vCPUs (AMD EPYC).", "r²SCAN+U single point with band energies, 2 runs (10 atoms, 7×7×7 k-mesh, bands at 43 k-points, spin-polarised): 9 to 13 s each on 16 vCPUs.", "Together these used 30 vCPU-minutes."]}}